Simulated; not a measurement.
{"formula": "BiTi2TaO8", "space_group": "C2/m", "property": "relaxed structure and formation energy", "method": {"name": "r²SCAN", "program": "dft", "known_error": "On oxides and halides in our tests, it missed measured formation enthalpies by 0.07 eV per atom and volumes by 1% on average. Its competing phases and elements may have used any of our builds. Put on one zero, their energies agreed within 0.13 meV per atom in nine of ten, but about one magnetic run in fifty ended in another state."}, "notes": ["The values with spin–orbit coupling rest on a further run, with no atom moved. All the others leave it out. In our tests on four compounds of Pb, formation energies lay 0.12 eV per atom below measured enthalpies on average without the coupling, and 0.03 below with it.", "The hull is built from a list of measured and predicted phases of these elements, in the same method. Most of those were relaxed by a learned potential and then loosely by DFT, which in a few left the potential's cell as it was.", "In our tests the cohesive energies of 22 transition metals missed by 0.4 eV per atom on average, and a compound carries its elements' errors in proportion.", "Without spin–orbit coupling, which lowers free atoms of Tl, Pb, Bi and Po, the cohesive energy is too high.", "A label such as O1 counts that element's sites, in the structure's order.", "Our list of phases has no other structure of this formula, so none was compared."], "structure": {"cell": {"a": 7.212, "b": 6.452, "c": 6.64, "beta": 96.25}, "sites": [["Bi", "2a", 0, 0, 0], ["Ti", "4i", 0.4474, 0, 0.7638], ["Ta", "2c", 0, 0, 0.5], ["O", "4i", 0.2749, 0, 0.5401], ["O", "4i", 0.3258, 0, 0.9872], ["O", "8j", -0.0022, 0.2131, 0.2819]], "relaxed_in": "r²SCAN", "before_relaxation": {"source": "a calculated one from the Alexandria database", "space_group": "C2/m", "cell": {"a": 7.394, "b": 6.489, "c": 6.72, "beta": 96.69}, "sites": [["Bi", "2a", 0, 0, 0], ["Ti", "4i", 0.4418, 0, 0.7671], ["Ta", "2c", 0, 0, 0.5], ["O", "4i", 0.2691, 0, 0.5485], ["O", "4i", 0.3251, 0, 0.9898], ["O", "8j", 0.0014, 0.2135, 0.282]]}}, "values": {"formation_energy_eV_per_atom": -2.763, "energy_above_hull_meV_per_atom": 114, "cohesive_energy_eV_per_atom": 6.29, "band_gap_eV": 2.52, "gap_is_direct": false, "least_direct_gap_eV": 2.67, "density_g_per_cm3": 6.64, "volume_Å3_per_atom": 12.8, "magnetic_order": "none", "formation_energy_with_spin_orbit_eV_per_atom": -2.717, "band_gap_with_spin_orbit_eV": 2.45, "least_direct_gap_with_spin_orbit_eV": 2.56, "dimensions_of_bonding": 3, "is_polar": false, "nearest_neighbours_Å": {"Ti–O": 1.8, "Ta–O": 1.97, "Bi–O": 2.32}, "neighbours": {"Bi": "6 O (4 at 2.32 and 2 at 2.36 Å) [BiO₆ octahedron, angles 73 to 107°]", "Ti": "5 O (4 at 1.80 to 1.92 and 1 at 2.20 Å)", "Ta": "6 O (2 at 1.97 and 4 at 2.00 Å) [TaO₆ octahedron]", "O1": "1 Ti at 1.83 Å and 1 Ta at 1.97 Å (Ti–O–Ta 134°)", "O2": "2 Ti at 1.80 and 2.20 Å and 1 Bi at 2.36 Å", "O3": "1 Ti at 1.92 Å, 1 Ta at 2.00 Å (Ti–O–Ta 142°) and 1 Bi at 2.32 Å"}, "shortest_distances_of_other_pairs_Å": {"Ti–Ti": 3.15, "Bi–Ta": 3.32, "Ti–Ta": 3.5, "Bi–Ti": 3.59}, "lowest_mixture_of_other_formulas": [{"formula": "TiO2", "space_group": "I4_1/amd", "share_of_atoms": 0.5, "formation_energy_eV_per_atom": -3.326, "structure_is_from": "the Materials Project"}, {"formula": "BiTaO4", "space_group": "Pnna", "share_of_atoms": 0.5, "formation_energy_eV_per_atom": -2.427, "structure_is_from": "the Materials Project"}], "energy_above_that_mixture_meV_per_atom": 114}, "notes_on_the_results": {"notes": ["DFT reaches this structure both by itself and after a learned potential has taken the relaxation's first steps. No distortion of lower symmetry was looked for, except any that an order of spins or orbitals brings, so the crystal may be unstable against one.", "Through its 6 O, Bi shares edges with 2 Ta, and corners with 8 Ti. Through its 5 O, Ti shares an edge with 1 Ti, and corners with 4 Bi and 3 Ta. Through its 6 O, Ta shares edges with 2 Bi, and corners with 6 Ti.", "The formation energy is relative to rhombohedral Bi, ω-Ti (lower in r²SCAN than its usual form), bcc Ta and O₂ molecules.", "The TiO₂ in the mixture lies 14 meV per atom below its usual form, which is in space group P4_2/mnm (COD 9001681).", "No moments survive from a start with parallel spins.", "The band gap is indirect, from a point near k = (0.53, 0.02, −0.53) to the zone-boundary point k = (0, 0, 0.5). The least direct gap lies at the zone-boundary point k = (0.5, 0.5, −0.5). Here k is in the reciprocal axes of the conventional cell.", "Without spin–orbit coupling, a wide gap in r²SCAN of an oxide of Bi is typically within about 10% of the measured edge of absorption."]}, "run_times": {"relaxation_and_ground_state": ["The learned potential PET-MAD, first guess at the structure, which DFT may not use (12 atoms): 12 s on 4 vCPUs (AMD EPYC).", "r²SCAN single point, 4 runs (12 atoms): from 6 s (45 k-points) to 12 s (256 k-points) on 4 vCPUs (AMD EPYC), summing to 39 s.", "r²SCAN relaxation, 2 runs (12 atoms): 12 s (36 k-points, 7 steps) and 17 s (64 k-points, 8 steps) on 4 vCPUs (AMD EPYC).", "r²SCAN single point with band energies (12 atoms, 64 k-points, bands at 150 k-points): 7 s on 16 vCPUs (AMD EPYC).", "r²SCAN single point with band energies, 2 runs (12 atoms, 64 k-points): 9 s (bands at 15 k-points) and 13 s (bands at 76 k-points) on 4 vCPUs (AMD EPYC).", "r²SCAN+SOC single point with band energies (12 atoms, 45 k-points, bands at 11 k-points): 6 s on 16 vCPUs (AMD EPYC).", "Together these used 10 vCPU-minutes."]}}